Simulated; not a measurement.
{"subject": "Diffusion of Al along the coincidence interface of Ru(0001) with O-terminated α-quartz SiO2(0001)", "series": ["Solutes and the host's own atoms diffusing along the coincidence interface of Ru(0001) with O-terminated α-quartz SiO2(0001), in which the moving element changes", "Diffusion of Al along interfaces of Ru (hcp), in which the liner or cap changes"], "method": "Plane-wave PAW r²SCAN, at a cutoff of 540 eV, with no spin–orbit coupling, zero-point energy, tunnelling or entropy. The periodic cell has 159 sites and one defect, 9.8 Å from its images. Its size is fixed, as are the atoms at its second interface, 14.3 Å away through the Ru and 11.1 Å on the other side. The perfect crystal's cell has 96 sites, and meshes that are about as dense. A learned potential proposed the defect's forms and the hops between them, some of several atoms at once, from 4.5 Å into the Ru, where heights are negative, to 1.0 Å beyond the interface. The guest wasn't tried on the sites of the SiO2 or inside that, where it may lie lower. An optimiser of ours then relaxed on r²SCAN's forces the forms that might be lowest, and the forms and saddles of the lowest routes, aiming at 0.03 eV/Å, on 6 k-points and with a Gaussian smearing of 0.25 eV. Those runs had no spin. It passed by those of the host's hops that the potential, corrected by the case's DFT results, put about 0.3 eV or more under their route's top. For some lesser hop it found only a path that stays under the route's top, and no saddle. Hops in which atoms pass from site to site in a ring round the cell were left out. Each relaxed hop was traced from end to end, in steps that move no atom by more than about 1 Å, so a short one may have no points but its ends and its top. No frequencies were calculated. Each energy is a single point on 31 k-points, with a search for lower electronic states, extrapolated from a smearing of 0.15 eV. There the program solves a few k-points and interpolates to the rest, and the search's trials take a coarser mesh. The other methods are such single points on r²SCAN's deciding structures, on 31 k-points, scaled to their own volume of Ru: PBEsol (510 eV, lengths × 0.9954) and RPBE (510 eV, lengths × 1.0116). Lengths, charges and moments are r²SCAN's. A route is a chain of hops that carries Al on without end, at least partly along the named direction, and its migration barrier is its highest point over that defect's lowest form. A guest and its vacancy or extra atom travel together, within about half the cell's width, so routes on which they part are left out. Each activation energy counts from the lowest state in its own cell, so where the interface binds the mover it can have a higher one than the crystal and still carry more. An activation energy adds the cost of forming that defect from the lowest state of Al in the same cell, with the host's atoms taken from or given to the perfect crystal.", "known_errors": "In random cases without a gap, a second search, twice as hard and on another potential, changed the easiest direction's value by 0.03 eV on average (2% of the mean value), and by over 0.1 eV in 4 of 32, and the other direction's by 0.02 eV on average (1% of the mean value), and by over 0.1 eV in 3 of 32. In tests, mostly of metals' grain boundaries, a new search in a cell of about twice the area changed the easiest direction's value by 0.15 eV on average (8% of the mean value), and by over 0.1 eV in 7 of 12, and the other direction's by 0.13 eV on average (6% of the mean value), and by over 0.1 eV in 3 of 11. One ordered boundary or interface at 0 K isn't a real one, which is more disordered and has many routes.", "lab_check": "This sort missed its lab check, of activation energies along wires' interfaces. Differences between liners or caps were off by 0.39 eV, or 128% of their measured size. Real liners and caps are often amorphous, and ours are crystals.", "clean_interface": {"method": "r²SCAN", "surface_cells_of_wire_and_partner": [13, 4], "angle_between_their_shortest_lattice_vectors_deg": 13.9, "wire_strain_percent": 0, "partner_principal_strains_percent": [-0.9, -0.9], "wire_thickness_A": 14.3, "partner_thickness_A": 11.2, "wire_atoms_in_a_full_layer": 13, "wire_atoms_added_at_the_interface": 0, "wires_outer_layers": [{"atoms": 13, "spacing_from_the_partners_first_layer_A": 1.63}], "pairs_across_the_interface": {"Ru-O": {"shortest_A": 1.97, "within_2.54_A": {"pairs_per_nm2": 19.4, "mean_A": 2.16}}, "Ru-Si": {"shortest_A": 2.73, "within_3.08_A": {"pairs_per_nm2": 4.9, "mean_A": 2.97}}}, "work_of_parting_one_layer_within_the_wire_J_m2": 5.56, "found_by": "learned potentials' searches over translations and the number of the wire's atoms, with the lowest forms relaxed in r²SCAN. The orientation and termination were chosen, and the interface was kept sharp."}, "doubts": ["Some of these results are doubtful; see the notes after them."], "in_the_perfect_crystal": [{"defect": "Al on a site", "searched": {"PET-MAD": {"starts": 5, "forms": 1}, "r²SCAN": {"forms": 1}}, "forms": [{"form": "A", "Al": {"neighbours_A": {"Ru": [2.66, 2.66, 2.67, 2.67, 2.67, 2.67, 2.72, 2.72, 2.72, 2.72, 2.72, 2.72]}, "next_atom_beyond_those_A": 3.78, "Voronoi_volume_A3": 13.8, "from_the_nearest_Ru_site_A": 0.0, "Bader_charge_e": 2.05}, "over_the_lowest_form_eV": {"r²SCAN": 0.0}}], "lowest_form_over_the_lowest_state_of_Al_here_eV": {"r²SCAN": 0.0, "PBEsol": 0.0, "RPBE": 0.0}}, {"defect": "Al in place of Ru, with one Ru vacancy", "searched": {"PET-MAD": {"starts": 40, "forms": 11, "paths": 29}, "r²SCAN": {"forms": 8, "paths": 3, "further_tops_looked_at": 2}}, "forms": [{"form": "A", "Al": {"neighbours_A": {"Ru": [2.63, 2.63, 2.67, 2.67, 2.69, 2.71, 2.71, 2.71, 2.71, 2.75, 2.76]}, "next_atom_beyond_those_A": 3.73, "Voronoi_volume_A3": 15.0, "from_the_nearest_Ru_site_A": 0.06, "Bader_charge_e": 1.97}, "emptiest_Ru_site_before_it_was_emptied": {"neighbours_A": {"Ru": [2.64, 2.64, 2.64, 2.64, 2.64, 2.64, 2.7, 2.7, 2.7, 2.7, 2.7, 2.7]}, "next_atom_beyond_those_A": 3.78, "Voronoi_volume_A3": 13.5}, "nearest_atom_to_that_site_now_A": 2.58, "Al_to_that_A": 2.58, "over_the_lowest_form_eV": {"r²SCAN": 0.0}}, {"form": "B", "Al": {"neighbours_A": {"Ru": [2.65, 2.65, 2.65, 2.65, 2.68, 2.68, 2.68, 2.73, 2.73, 2.75, 2.79]}, "next_atom_beyond_those_A": 3.73, "Voronoi_volume_A3": 15.0, "from_the_nearest_Ru_site_A": 0.04, "Bader_charge_e": 1.96}, "emptiest_Ru_site_before_it_was_emptied": {"neighbours_A": {"Ru": [2.64, 2.64, 2.64, 2.64, 2.64, 2.64, 2.7, 2.7, 2.7, 2.7, 2.7, 2.7]}, "next_atom_beyond_those_A": 3.78, "Voronoi_volume_A3": 13.5}, "nearest_atom_to_that_site_now_A": 2.61, "Al_to_that_A": 2.66, "over_the_lowest_form_eV": {"r²SCAN": 0.08}}], "lowest_form_over_the_lowest_state_of_Al_here_eV": {"r²SCAN": 2.63, "PBEsol": 2.81, "RPBE": 2.46}, "main_hops": [{"hop": 1, "between_forms": ["B", "B"], "atoms_that_move_A": [["Al", 2.62]], "Al_at_the_top": {"neighbours_A": {"Ru": [2.37, 2.44, 2.44, 2.53, 2.86, 2.86, 2.86, 2.86]}, "next_atom_beyond_those_A": 3.48, "Voronoi_volume_A3": 16.9, "Bader_charge_e": 2.01}, "top_over_its_two_ends_eV": {"r²SCAN": [0.86, 0.86]}, "top_over_the_lowest_form_eV": {"r²SCAN": 0.94}}, {"hop": 2, "between_forms": ["B", "B"], "atoms_that_move_A": [["Ru", 2.73]], "Ru_at_the_top": {"neighbours_A": {"Al": [2.4], "Ru": [2.45, 2.45, 2.56, 2.8, 2.8, 2.8, 2.81]}, "next_atom_beyond_those_A": 3.44, "Voronoi_volume_A3": 16.8, "Bader_charge_e": -0.34}, "top_over_its_two_ends_eV": {"r²SCAN": [2.04, 2.04]}, "top_over_the_lowest_form_eV": {"r²SCAN": 2.12}}, {"hop": 3, "between_forms": ["A", "B"], "atoms_that_move_A": [["Ru", 2.63]], "Ru_at_the_top": {"neighbours_A": {"Ru": [2.42, 2.47, 2.47], "Al": [2.46]}, "next_atom_beyond_those_A": 2.91, "Voronoi_volume_A3": 17.3, "Bader_charge_e": -0.31}, "top_over_its_two_ends_eV": {"r²SCAN": [2.12, 2.04]}, "top_over_the_lowest_form_eV": {"r²SCAN": 2.12}}], "lowest_route_in_any_direction": {"hops_in_a_repeat": 5, "repeat_A": 2.7, "highest_hop": 3, "migration_barrier_eV": {"r²SCAN": 2.12, "PBEsol": 2.23, "RPBE": 1.97}}}, {"defect": "Al as an interstitial, or on a site beside an interstitial Ru atom", "not_calculated": "The learned potential put this defect's forms, and any routes that it found, over 1 eV above another's."}], "at_the_interface": [{"defect": "Al on a site", "searched": {"PET-MAD": {"starts": 42, "forms": 29}, "r²SCAN": {"forms": 6}}, "forms": [{"form": "A", "Al": {"height_A": 1.03, "neighbours_A": {"O": [1.77, 1.79, 1.86, 2.02]}, "next_atom_beyond_those_A": 2.67, "Voronoi_volume_A3": 12.1, "from_the_nearest_Ru_site_A": 1.95, "Bader_charge_e": 2.44}, "host_atoms_well_off_their_sites": 1, "over_the_lowest_form_eV": {"r²SCAN": 0.0}}, {"form": "B", "Al": {"height_A": 0.98, "neighbours_A": {"O": [1.78, 1.8, 1.87, 2.02]}, "next_atom_beyond_those_A": 2.67, "Voronoi_volume_A3": 12.1, "from_the_nearest_Ru_site_A": 1.87, "Bader_charge_e": 2.44}, "host_atoms_well_off_their_sites": 1, "over_the_lowest_form_eV": {"r²SCAN": 0.01}}]}, {"defect": "Al in place of Ru, with one Ru vacancy", "not_calculated": "The learned potential put this defect's forms, and any routes that it found, over 1 eV above another's."}, {"defect": "Al as an interstitial, or on a site beside an interstitial Ru atom", "searched": {"PET-MAD": {"starts": 310, "forms": 128, "paths": 292}, "r²SCAN": {"forms": 18, "paths": 11, "further_tops_looked_at": 38}}, "forms": [{"form": "A", "Al": {"height_A": 1.45, "neighbours_A": {"O": [1.74, 1.74, 1.81, 1.94]}, "next_atom_beyond_those_A": 2.63, "Voronoi_volume_A3": 9.9, "from_the_nearest_Ru_site_A": 2.65, "Bader_charge_e": 2.55}, "host_atoms_well_off_their_sites": 2, "over_the_lowest_form_eV": {"r²SCAN": 0.0}}, {"form": "B", "Al": {"height_A": 1.25, "neighbours_A": {"O": [1.68, 1.75, 1.77]}, "next_atom_beyond_those_A": 2.53, "Voronoi_volume_A3": 10.1, "from_the_nearest_Ru_site_A": 2.41, "Bader_charge_e": 2.51}, "host_atoms_well_off_their_sites": 5, "over_the_lowest_form_eV": {"r²SCAN": 0.7}}, {"form": "C", "Al": {"height_A": 1.29, "neighbours_A": {"O": [1.75, 1.77, 1.95]}, "next_atom_beyond_those_A": 2.45, "Voronoi_volume_A3": 11.2, "from_the_nearest_Ru_site_A": 2.35, "Bader_charge_e": 2.42}, "over_the_lowest_form_eV": {"r²SCAN": 1.53}}], "lowest_form_over_the_lowest_state_of_Al_here_eV": {"r²SCAN": 0.0, "PBEsol": 0.0, "RPBE": 0.0}, "main_hops": [{"hop": 1, "between_forms": ["C", "B"], "atoms_that_move_A": [["Al", 2.29], ["O", 0.83]], "Al_at_the_top": {"height_A": 1.11, "neighbours_A": {"O": [1.66, 1.72]}, "next_atom_beyond_those_A": 2.37, "Voronoi_volume_A3": 13.0, "Bader_charge_e": 2.34}, "top_over_its_two_ends_eV": {"r²SCAN": [0.7, 1.53]}, "top_over_the_lowest_form_eV": {"r²SCAN": 2.23}}], "lowest_route_along_[2-1-10]": {"hops_in_a_repeat": 7, "repeat_A": {"[2-1-10]": 9.46, "[01-10]": 2.34}, "highest_hop": 1, "migration_barrier_eV": {"r²SCAN": 2.23, "PBEsol": 2.08, "RPBE": 2.02}}, "lowest_route_along_[01-10]": {"hops_in_a_repeat": 7, "repeat_A": {"[2-1-10]": 9.46, "[01-10]": 2.34}, "highest_hop": 1, "migration_barrier_eV": {"r²SCAN": 2.23, "PBEsol": 2.08, "RPBE": 2.02}}}], "result": {"in the perfect crystal": {"carried_in_r²SCAN_by": "Al in place of Ru, with one Ru vacancy", "activation_energy_eV": {"r²SCAN": 4.75, "PBEsol": 5.04, "RPBE": 4.43}}, "along [2-1-10]": {"carried_in_r²SCAN_by": "Al as an interstitial, or on a site beside an interstitial Ru atom", "activation_energy_eV": {"r²SCAN": 2.23, "PBEsol": 2.08, "RPBE": 2.02}}, "along [01-10]": {"carried_in_r²SCAN_by": "Al as an interstitial, or on a site beside an interstitial Ru atom", "activation_energy_eV": {"r²SCAN": 2.23, "PBEsol": 2.08, "RPBE": 2.02}}, "segregation_energy_eV_negative_if_bound": {"r²SCAN": -3.18, "PBEsol": -2.7, "RPBE": -2.51}, "easiest_top_over_the_lowest_state_in_the_perfect_crystal_eV": {"r²SCAN": -0.94, "PBEsol": -0.62, "RPBE": -0.49}, "easiest_direction_less_the_perfect_crystal_eV": {"r²SCAN": -2.52, "PBEsol": -2.96, "RPBE": -2.41}, "agreement": "The methods agree on the sign. In r²SCAN, PBEsol and RPBE the activation energy is lower along the interface. They span 0.55 eV, or 19% of the largest.", "with_the_segregation_energy_counted": {"about": "That difference plus the segregation energy is the change in the activation energy of the flux of Al, while it's dilute and in equilibrium with the perfect crystal. A strongly bound one soon fills its sites, and then gains less.", "easiest_direction_less_the_perfect_crystal_eV": {"r²SCAN": -5.7, "PBEsol": -5.66, "RPBE": -4.92}, "agreement": "The methods agree on the sign. In r²SCAN, PBEsol and RPBE that flux has a lower activation energy along the interface. They span 0.78 eV, or 14% of the largest."}, "log10_rates": {"about": "The common logarithm of (kT/h) exp(−E/kT), per second, with that activation energy as E. The prefactor is assumed, and entropies and correlation are left out, so it may be off by a few powers of ten.", "at_100_C": {"easiest direction": {"r²SCAN": -17.2, "PBEsol": -15.2, "RPBE": -14.4, "spread": 2.8}, "perfect crystal": {"r²SCAN": -51.3, "PBEsol": -55.2, "RPBE": -46.9, "spread": 8.3}}, "at_400_C": {"easiest direction": {"r²SCAN": -3.5, "PBEsol": -2.4, "RPBE": -2.0, "spread": 1.5}, "perfect crystal": {"r²SCAN": -22.4, "PBEsol": -24.6, "RPBE": -20.0, "spread": 4.6}}}}, "structures": {"of": "Al as an interstitial, or on a site beside an interstitial Ru atom, at the interface, relaxed in r²SCAN", "cell_A": [[9.4652, 2.342, 0.0], [-6.7608, 7.0261, 0.0], [0.3336, -0.0335, 25.4261]], "interface_at_z_A": 12.71, "symbols": "Si Si Si Si O O O O O O O O Ru Ru Ru Ru Ru Ru Ru Ru Ru Ru Ru Ru Ru O O O O O O O O Si Si Si Si O O O O O O O O Si Si Si Si O O O O O O O O Si Si Si Si O O O O O O O O Si Si Si Si O O O O O O O O Ru Ru Ru Ru Ru Ru Ru Ru Ru Ru Ru Ru Ru Ru Ru Ru Ru Ru Ru Ru Ru Ru Ru Ru Ru Ru Ru Ru Ru Ru Ru Ru Ru Ru Ru Ru Ru Ru Ru Ru Ru Ru Ru Ru Ru Ru Ru Ru Ru Ru Ru Ru Ru Ru Ru Ru Ru Ru Ru Ru Ru Ru Ru Ru Ru Ru Ru Ru Ru Ru Ru Ru Ru Ru Ru Ru Ru Ru Al", "lowest_form_A": [[6.59, 3.06, 21.91], [3.56, 6.03, 21.89], [2.09, 1.33, 21.9], [-1.09, 5.08, 21.99], [6.25, 1.89, 23.03], [3.45, 4.64, 22.68], [-4.71, 7.05, 22.89], [-0.81, 3.86, 23.06], [-1.66, 6.23, 23.01], [1.81, 2.61, 22.83], [3.22, 7.2, 22.99], [6.55, 4.45, 22.73], [-5.98, 7.07, 24.67], [-0.62, 2.4, 24.72], [-1.95, 4.68, 24.68], [-3.4, 7.06, 24.59], [2.08, 2.41, 24.73], [0.69, 4.68, 24.7], [-0.6, 7.06, 24.65], [4.86, 2.37, 24.68], [3.46, 4.68, 24.66], [2.1, 7.04, 24.68], [7.45, 2.32, 24.74], [6.18, 4.69, 24.66], [4.69, 7.06, 24.67], [-1.7, 7.28, 13.88], [1.56, 4.52, 13.62], [9.5, 2.32, 13.9], [-3.11, 3.49, 13.56], [1.14, 7.12, 13.93], [3.52, 2.38, 13.65], [-4.86, 5.24, 14.18], [-0.81, 2.46, 13.86], [1.2, 5.66, 14.69], [4.48, 1.56, 14.67], [-3.69, 4.3, 14.81], [-0.27, 1.31, 14.79], [5.69, 2.56, 15.18], [2.61, 6.23, 15.47], [1.12, 1.74, 15.47], [-2.54, 5.16, 15.52], [0.11, 5.21, 15.76], [3.63, 1.19, 16.02], [5.09, 5.71, 15.96], [8.22, 3.01, 15.91], [6.74, 2.61, 16.41], [3.66, 5.75, 16.68], [2.13, 1.22, 16.61], [-1.3, 4.95, 16.53], [-0.0, 8.17, 17.09], [3.14, 4.31, 17.12], [-5.04, 6.75, 17.1], [-1.36, 3.45, 17.12], [-1.4, 6.02, 17.72], [1.88, 2.2, 17.87], [3.51, 6.82, 17.85], [6.4, 3.72, 17.54], [-0.76, 7.39, 18.28], [2.37, 3.64, 18.39], [-5.53, 5.94, 18.41], [-2.19, 2.57, 18.22], [4.8, 1.25, 18.89], [1.21, 4.64, 18.92], [2.65, 8.97, 19.1], [6.18, 5.82, 18.96], [0.34, 7.06, 19.41], [3.39, 3.41, 19.59], [-4.31, 5.81, 19.46], [-1.11, 2.0, 19.26], [1.14, 5.82, 20.05], [4.33, 2.22, 20.1], [-3.54, 4.55, 20.14], [-0.41, 0.82, 20.11], [5.61, 2.99, 20.66], [2.61, 6.21, 20.58], [0.99, 1.32, 20.72], [-2.1, 4.93, 20.75], [0.36, 5.36, 21.38], [3.56, 1.35, 21.21], [5.04, 6.3, 21.33], [8.08, 2.72, 21.31], [8.51, 3.18, 1.29], [-2.33, 3.18, 1.3], [-3.67, 5.54, 1.26], [1.75, 0.84, 1.28], [0.39, 3.18, 1.32], [-0.97, 5.54, 1.28], [-2.31, 7.86, 1.27], [3.1, 3.18, 1.3], [1.74, 5.52, 1.27], [0.39, 7.87, 1.32], [5.8, 3.21, 1.31], [4.45, 5.53, 1.27], [3.07, 7.88, 1.3], [-6.39, 7.11, 3.43], [-0.98, 2.41, 3.43], [-2.34, 4.76, 3.41], [-3.68, 7.1, 3.41], [1.74, 2.41, 3.42], [0.38, 4.76, 3.42], [-0.98, 7.1, 3.42], [4.43, 2.42, 3.42], [3.08, 4.76, 3.43], [1.73, 7.09, 3.43], [7.14, 2.42, 3.43], [5.77, 4.77, 3.42], [4.43, 7.1, 3.42], [8.48, 3.2, 5.56], [-2.35, 3.21, 5.56], [-3.7, 5.55, 5.55], [1.72, 0.86, 5.56], [0.36, 3.21, 5.56], [-1.0, 5.54, 5.55], [-2.35, 7.88, 5.55], [3.06, 3.21, 5.56], [1.71, 5.54, 5.56], [0.36, 7.89, 5.55], [5.77, 3.21, 5.56], [4.41, 5.55, 5.56], [3.06, 7.89, 5.56], [0.35, 0.09, 7.69], [-1.01, 2.43, 7.69], [-2.35, 4.78, 7.69], [-3.71, 7.11, 7.69], [1.69, 2.43, 7.69], [0.33, 4.77, 7.69], [-1.01, 7.11, 7.68], [4.4, 2.43, 7.68], [3.05, 4.78, 7.69], [1.69, 7.12, 7.69], [7.11, 2.43, 7.68], [5.74, 4.78, 7.68], [4.4, 7.11, 7.69], [8.44, 3.21, 9.81], [-2.38, 3.21, 9.81], [-3.72, 5.56, 9.83], [1.69, 0.87, 9.83], [0.32, 3.2, 9.82], [-1.03, 5.57, 9.85], [-2.37, 7.9, 9.83], [3.04, 3.24, 9.8], [1.68, 5.56, 9.8], [0.31, 7.9, 9.8], [5.75, 3.22, 9.8], [4.38, 5.56, 9.85], [3.04, 7.89, 9.83], [-6.46, 7.12, 11.82], [-1.01, 2.41, 11.87], [-2.41, 4.7, 11.86], [-3.72, 7.13, 11.84], [1.71, 2.46, 11.83], [0.37, 4.76, 11.83], [-1.1, 7.18, 11.93], [4.34, 2.49, 11.82], [2.95, 4.8, 11.87], [7.06, 2.44, 11.82], [5.75, 4.81, 11.87], [4.39, 7.14, 11.89], [1.58, 7.11, 11.83], [2.86, 7.63, 14.16]], "top_of_the_easiest_route_A": [[6.59, 3.06, 21.91], [3.56, 6.03, 21.89], [2.09, 1.33, 21.9], [-1.09, 5.08, 21.99], [6.25, 1.89, 23.03], [3.45, 4.64, 22.68], [-4.71, 7.05, 22.89], [-0.81, 3.86, 23.06], [-1.66, 6.23, 23.01], [1.81, 2.61, 22.83], [3.22, 7.2, 22.99], [6.55, 4.45, 22.73], [-5.98, 7.07, 24.67], [-0.62, 2.4, 24.72], [-1.95, 4.68, 24.68], [-3.4, 7.06, 24.59], [2.08, 2.41, 24.73], [0.69, 4.68, 24.7], [-0.6, 7.06, 24.65], [4.86, 2.37, 24.68], [3.46, 4.68, 24.66], [2.1, 7.04, 24.68], [7.45, 2.32, 24.74], [6.18, 4.69, 24.66], [4.69, 7.06, 24.67], [-2.21, 7.97, 13.41], [0.88, 4.36, 13.79], [8.94, 2.31, 13.59], [-2.46, 4.42, 14.01], [0.54, 6.96, 13.67], [3.94, 3.38, 13.74], [-4.55, 5.88, 13.69], [-1.1, 2.1, 15.12], [0.78, 5.7, 14.7], [4.54, 2.15, 14.62], [-3.77, 5.0, 14.8], [-0.28, 0.74, 14.99], [6.04, 2.48, 15.12], [2.13, 6.05, 15.52], [1.27, 1.07, 15.27], [-3.06, 5.71, 16.07], [-0.43, 5.52, 15.75], [3.68, 1.69, 15.9], [4.76, 6.13, 15.34], [8.52, 2.17, 16.15], [6.94, 2.34, 16.48], [3.49, 6.09, 16.36], [2.19, 1.52, 16.52], [-1.65, 5.21, 16.75], [-0.2, 7.97, 17.16], [3.54, 4.79, 17.32], [-4.69, 7.43, 17.66], [-1.73, 3.65, 17.13], [-1.5, 5.99, 18.14], [1.75, 2.92, 17.21], [3.63, 7.4, 17.29], [6.64, 3.59, 17.45], [-0.86, 7.41, 18.5], [2.43, 4.0, 18.2], [-5.4, 6.17, 18.37], [-2.19, 2.54, 18.2], [4.74, 1.39, 18.92], [1.27, 4.97, 18.77], [2.7, 8.96, 19.12], [6.13, 5.55, 19.13], [0.27, 7.24, 19.64], [3.16, 3.36, 19.48], [-4.3, 5.63, 19.41], [-0.96, 2.05, 19.14], [1.13, 5.94, 20.07], [4.23, 2.34, 20.11], [-3.54, 4.42, 20.16], [-0.39, 0.85, 20.06], [5.49, 3.1, 20.74], [2.62, 6.26, 20.59], [0.98, 1.33, 20.73], [-2.11, 4.87, 20.78], [0.36, 5.31, 21.34], [3.55, 1.4, 21.23], [5.06, 6.3, 21.41], [8.02, 2.78, 21.21], [8.53, 3.17, 1.29], [-2.31, 3.18, 1.3], [-3.66, 5.54, 1.26], [1.77, 0.83, 1.28], [0.41, 3.17, 1.32], [-0.96, 5.54, 1.28], [-2.3, 7.86, 1.27], [3.12, 3.18, 1.3], [1.76, 5.52, 1.27], [0.4, 7.86, 1.32], [5.81, 3.2, 1.31], [4.47, 5.52, 1.27], [3.09, 7.87, 1.3], [-6.35, 7.09, 3.42], [-0.94, 2.4, 3.44], [-2.31, 4.75, 3.41], [-3.64, 7.08, 3.42], [1.77, 2.4, 3.42], [0.42, 4.75, 3.42], [-0.94, 7.09, 3.42], [4.46, 2.4, 3.42], [3.12, 4.74, 3.42], [1.76, 7.08, 3.42], [7.18, 2.41, 3.44], [5.81, 4.75, 3.42], [4.47, 7.08, 3.42], [8.53, 3.17, 5.56], [-2.29, 3.18, 5.56], [-3.64, 5.52, 5.55], [1.78, 0.83, 5.56], [0.42, 3.18, 5.56], [-0.94, 5.52, 5.55], [-2.28, 7.86, 5.56], [3.13, 3.18, 5.55], [1.77, 5.52, 5.56], [0.42, 7.86, 5.55], [5.83, 3.18, 5.56], [4.47, 5.52, 5.56], [3.12, 7.86, 5.57], [0.45, 0.05, 7.68], [-0.92, 2.4, 7.68], [-2.28, 4.75, 7.69], [-3.62, 7.08, 7.7], [1.79, 2.38, 7.67], [0.42, 4.76, 7.68], [-0.93, 7.08, 7.71], [4.49, 2.38, 7.7], [3.13, 4.74, 7.7], [1.78, 7.08, 7.7], [7.18, 2.38, 7.68], [5.82, 4.73, 7.68], [4.49, 7.08, 7.7], [8.55, 3.14, 9.74], [-2.29, 3.18, 9.78], [-3.64, 5.54, 9.84], [1.83, 0.83, 9.84], [0.46, 3.18, 9.75], [-0.92, 5.54, 9.86], [-2.27, 7.84, 9.88], [3.15, 3.18, 9.81], [1.8, 5.51, 9.84], [0.42, 7.84, 9.85], [5.85, 3.15, 9.84], [4.48, 5.52, 9.82], [3.15, 7.84, 9.81], [-6.37, 7.08, 11.8], [-0.9, 2.39, 11.68], [-2.27, 4.69, 11.85], [-3.68, 7.0, 12.0], [1.75, 2.41, 11.83], [0.47, 4.67, 11.84], [-0.8, 7.05, 12.03], [4.47, 2.48, 11.9], [3.17, 4.7, 11.87], [1.76, 7.05, 11.88], [5.86, 4.72, 11.83], [4.5, 7.12, 11.88], [7.29, 2.46, 11.88], [7.63, 5.18, 13.82]]}, "notes_on_the_results": {"doubts": ["For Al as an interstitial, or on a site beside an interstitial Ru atom, at the interface: in this narrow cell it can travel through its periodic image, by a closed row of displaced atoms or by leaving a part of itself behind, which is no lone defect's route. Such forms, and the hops whose proposed paths do so, were set aside. "]}, "run_times": ["search for forms and paths on the learned potential PET-MAD, 43 runs (95 to 160 atoms): 1 to 5,397 s each on 8 vCPUs (AMD EPYC, AMD EPYC 9755, Intel Xeon).", "search for forms and paths on the learned potential PET-MAD, 5 runs (158 to 160 atoms): 24 to 9,128 s each on 16 vCPUs (AMD EPYC, AMD EPYC 9755, Intel Xeon).", "force constants on the learned potential PET-MAD, from which DFT's optimiser starts, 20 runs (159 to 160 atoms): 46 to 336 s each on 8 vCPUs (AMD EPYC, AMD EPYC 9755, Intel Xeon).", "r²SCAN relaxations of forms, paths and saddles in the DFT code, 37 runs (159 to 160 atoms): 13 to 570 s each on one H100.", "r²SCAN single point, with a search for lower electronic states, in the DFT code, 8 runs (96 to 160 atoms): 40 to 66 s each on one H100.", "PBEsol stresses of the perfect crystal, for its lattice, in the DFT code (2 atoms): 13 s on 16 vCPUs (AMD EPYC).", "PBEsol single point, with a search for lower electronic states, in the DFT code, 4 runs (159 to 160 atoms): 25 to 28 s each on one H100.", "RPBE stresses of the perfect crystal, for its lattice, in the DFT code (2 atoms): 13 s on 16 vCPUs (AMD EPYC).", "RPBE single point, with a search for lower electronic states, in the DFT code, 4 runs (159 to 160 atoms): 27 to 42 s each on one H100.", "PBEsol single point, with a search for lower electronic states, in the DFT code (159 atoms): 32 s on one H200.", "RPBE single point, with a search for lower electronic states, in the DFT code (159 atoms): 28 s on one H200.", "r²SCAN relaxations of forms, paths and saddles in the DFT code, 12 runs (95 to 96 atoms): 225 to 828 s each on 8 vCPUs (AMD EPYC 9755).", "PBEsol single point, with a search for lower electronic states, in the DFT code, 5 runs (95 to 96 atoms): 311 to 843 s each on 8 vCPUs (AMD EPYC, AMD EPYC 9755).", "RPBE single point, with a search for lower electronic states, in the DFT code, 5 runs (95 to 96 atoms): 413 to 864 s each on 8 vCPUs (AMD EPYC, AMD EPYC 9755).", "r²SCAN single point, with a search for lower electronic states, in the DFT code, 5 runs (95 atoms): 1,129 to 1,692 s each on 8 vCPUs (AMD EPYC 9755).", "r²SCAN single point, with a search for lower electronic states, in the DFT code (96 atoms): 357 s on 16 vCPUs (AMD EPYC)."]}